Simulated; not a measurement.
{"film": "amorphous InGaZnO₄ (cooled at 3 K/ps)", "defect": "two H in an oxygen vacancy", "method": "Plane-wave PAW DFT in VASP 6.6.1, with the potentials In_d, Ga_d_GW, Zn, O and H, at 450 eV, in a periodic amorphous cell of about 72 metal atoms, made self-consistent at the one k-point (¼, ¼, ¼). Each run begins with a rough one in PBEsol, which in a charged cell gives a BRMIX warning, as it starts from neutral atoms. Every run is a single point at a structure that r²SCAN relaxed in our DFT code, in a cell that a learned potential had quenched. A defect's structure is a minimum from a search about one site. It needn't be the lowest there, nor its charge the stable one. The cell has one defect for about 100 O, and a uniform background cancels any charge. Its O are matched to the perfect film's by the least movement, which also names any vacant site, and a distance from the defect is from the nearest of that site and its H. r²SCAN and LAK are meta-GGAs, and HSE06 is a screened hybrid. A shift is a core electron's binding energy, as XPS sees it, less its element's mean in the perfect cell. An initial-state shift has no hole, and is that of the depth of r²SCAN's 1s level, for the metals too. A shift with the hole comes from the cost in total energy of taking an electron from one atom's O 1s, In 3d, Ga 2p or Zn 2p shell and out of the cell, while the valence electrons relax, without spin, and the atoms and the other core electrons are held. That cost less the 1s level's depth is set against its mean over eight O, or two atoms of that metal, drawn at random from the perfect cell, and the difference is added to the initial-state shift. A defect's cell is aligned with the perfect one on the levels of the half of the atoms that lie furthest from the defect. The atoms described are any hydroxyl's O, the nearest metal to any H on metal and, where electrons are trapped, the nearby metal or pair of metals whose spheres gain most s electrons in r²SCAN. Beside an H, those must also match the metals that hold the electrons in our DFT code. If that leaves no O or no metal, the most changed one is added, which is that within 4 Å whose 1s level the defect moves most, up or down. In, Ga and Zn count as bonded to O within 2.65, 2.35 and 2.5 Å, and to H within 2.45, 2.2 and 2.25, and H to O within 1.3.", "film's_making": "The film is modelled by 8 cubic, periodic and stoichiometric cells of 168 atoms, with no surface and no hydrogen of their own. A learned potential cooled each from a melt, at 3 K/ps from 1,900 to 700 K, at no pressure. r²SCAN relaxed the cells to zero pressure, though a cube keeps a shear stress of about 1 GPa, and aged them: it put a vacancy (neutral, and +2) or a proton at each O, or a hydride beside each metal atom, relaxed, undid that and relaxed again, and kept any form that was over 0.04 eV lower with no O–O or metal–metal bond. A wider search can still find lower ones. A sputtered or ALD film isn't made so, and its structure may differ.", "known_errors": "An initial-state shift can have the wrong sign beside a defect: in our first 450 or so defects, r²SCAN's hole added 0.4 to 1.0 eV at a hydroxyl, and took 0.3 to 1.0 eV from a metal with trapped electrons, 0.2 ± 0.1 from a hydride's metal and 0.1 ± 0.2 from an O beside a vacancy. Beside a charged defect that was alone, with no free carriers, the shifts would be roughly 0.2 eV higher for each positive charge and lower for each negative one, which can be 100% of them, and that isn't added. The few drawn atoms leave the zero of the shifts with a hole unsure by about 0.04 eV, or 8% of a shift of 0.5 eV. In five defects' cells, a cutoff of 600 eV or four k-points moved r²SCAN's shifts by at most 0.01 eV, or 2% of their mean size. Between gases, such shifts were within about 5% of those of PySCF with all electrons, though each metal had only two or three gases. No larger cell was tried, and no second code has repeated a film.", "lab_check": "Against hydroxyls' measured O 1s shifts in eight crystalline hydroxides and oxyhydroxides, r²SCAN's were 14% (0.16 eV) off on average, mostly too small, which passes our bar of 25%. LAK's and HSE06's were 12% off. In amorphous InGaZnO₄, ZnGa₂O₄ and ZnAl₂O₄, seven separations of O 1s from a metal's line, less the same in that metal's own oxide, were 92% (0.23 eV) off in r²SCAN, which misses that bar, though the sources themselves scatter by 0.1 to 0.3 eV. The shifts of metal–metal bonds in GaSe and InSe had the right sign and were 33% too small, but are too few for a test. No shift at a vacancy or a hydride was checked.", "series": "XPS shifts: pairs of H in oxygen vacancies in amorphous InGaZnO₄ (cooled at 3 K/ps)", "cell": {"name": "cell 2, site 92", "atoms_with_no_defect": "In24 Ga24 Zn24 O96", "side_Å": 12.95, "film's_density_g/cm³": 5.88}, "charge": "0", "hydrogen_is": "two H on metals", "metals_about_the_vacant_site_in_the_perfect_film": "In2Zn", "atoms_within_4_Å_of_the_defect_or_described_below,_by_their_numbers_in_this_cell,_xyz_in_Å": "the vacant site: -2.58 -0.71 -0.24; H 167: 0.00 0.00 0.00; H 168: -2.59 -1.48 -0.05; Ga 25: -0.35 0.86 -1.22; In 23: -2.44 -1.86 -1.81; In 0: -3.78 -1.24 1.44; O 147: -2.01 0.37 -1.96; Zn 56: -2.83 1.43 -0.11; O 107: 1.80 -1.34 -0.02; O 83: -2.46 0.79 1.70; Ga 41: 2.05 -0.57 1.60; O 72: -1.08 2.43 -0.38; O 142: -5.23 -2.28 0.27; O 115: -2.18 -1.78 2.70; Ga 45: 0.68 -2.72 -0.51; Zn 48: -1.06 -0.19 2.66; O 86: -0.47 -2.40 -1.89; O 155: -3.49 -4.19 -0.92; O 102: 0.79 -0.23 2.93; O 159: 0.63 1.75 -2.46; O 87: -5.26 0.26 0.97; O 139: -4.38 2.06 -1.02; Zn 66: 0.19 3.37 0.69; Ga 28: -4.85 -4.08 0.31; O 150: 3.12 0.88 1.33; Zn 49: -1.03 -3.25 2.57; O 96: -3.57 -2.33 -3.39; O 109: 0.20 -3.64 0.98; Ga 44: -6.29 -0.80 -0.27; O 85: -5.91 -0.96 -2.05; O 111: 3.50 0.18 -1.64; O 80: -4.54 -4.11 2.15", "atoms": [{"line": "O 1s of atom 107", "is": "the most changed O within 4 Å", "neighbours_(and_how_many_O_each_metal_has)": "Ga at 1.81 Å (4 O), Ga at 1.84 Å (4 O), In at 2.21 Å (6 O); H at 2.24 Å", "from_the_defect_Å": 2.24, "in_the_perfect_film": "Ga at 1.90 Å (4 O), Ga at 1.91 Å (4 O), Ga at 1.92 Å (4 O)", "moved_from_there_Å": 1.48, "initial-state_shift_in_r²SCAN_eV": -0.3, "of_which_the_change_from_the_perfect_film_eV": -1.29, "shift_with_the_hole_eV": {"r²SCAN": -0.06, "LAK": -0.07, "HSE06": -0.06}}, {"line": "Ga 2p of atom 25", "is": "the nearest metal to an H on metal", "neighbours": "O at 1.81, 1.88 and 1.93 Å; H at 1.53 Å; nearest metal Zn at 2.77 Å", "from_the_defect_Å": 1.53, "in_the_perfect_film": "O at 1.79, 1.83, 1.90 and 1.91 Å; nearest metal Zn at 2.98 Å", "moved_from_there_Å": 0.24, "initial-state_shift_in_r²SCAN_eV": 0.1, "of_which_the_change_from_the_perfect_film_eV": -0.11, "shift_with_the_hole_eV": {"r²SCAN": -0.03, "LAK": -0.02, "HSE06": -0.04}}, {"line": "In 3d of atom 23", "is": "the nearest metal to an H on metal", "neighbours": "O at 2.00, 2.05 and 2.27 Å; H at 1.81 Å; nearest metal Zn at 3.25 Å", "from_the_defect_Å": 1.81, "in_the_perfect_film": "O at 2.01, 2.03, 2.06 and 2.12 Å; nearest metal Ga at 3.32 Å", "moved_from_there_Å": 0.5, "initial-state_shift_in_r²SCAN_eV": 0.7, "of_which_the_change_from_the_perfect_film_eV": 0.76, "shift_with_the_hole_eV": {"r²SCAN": 0.48, "LAK": 0.48, "HSE06": 0.51}}], "other_atoms_within_4_Å": {"columns": "the atom (and its neighbours), its distance from the defect in Å, its initial-state shift in r²SCAN, and the change in that from the perfect film, in eV", "rows": ["In 0 (5 O and 1 H, was 6 O) 1.92 0.58 0.48", "O 147 (In2GaZn, was In2Ga) 2.10 0.28 0.39", "Zn 56 (4 O) 2.16 0.63 0.72", "O 83 (In2Zn2) 2.46 0.25 0.56", "Ga 41 (4 O) 2.66 0.02 -0.43", "O 72 (GaZn3) 2.69 0.50 -0.21", "O 142 (InGa2) 2.78 -0.35 -0.27", "O 115 (In2Zn2) 2.80 0.42 0.07", "Ga 45 (4 O) 2.85 0.01 0.01", "Zn 48 (4 O) 2.87 0.56 0.20", "O 86 (In2Ga) 2.96 0.14 0.34", "O 155 (InGa, was InGaZn) 2.99 -0.29 -0.19", "O 102 (InGaZn2) 3.04 0.58 -0.05", "O 159 (InGaZn) 3.08 -0.02 0.34", "O 87 (In3Ga) 3.10 0.27 0.02", "O 139 (In3Zn) 3.40 -0.16 0.17", "Zn 66 (4 O) 3.44 0.57 0.05", "Ga 28 (4 O) 3.46 -0.24 -0.01", "O 150 (InGa2) 3.50 -0.17 -0.10", "Zn 49 (4 O) 3.52 -0.05 -0.11", "O 96 (In2Zn) 3.58 -0.12 0.03", "O 109 (GaZn3) 3.68 0.31 0.01", "Ga 44 (5 O, was 4 O) 3.71 -0.28 -0.13", "O 85 (InGaZn) 3.80 -0.52 -0.18", "O 111 (In2Ga) 3.87 -0.22 -0.04", "O 80 (Ga2Zn) 3.94 -0.30 0.04"]}, "initial-state_shifts_in_r²SCAN_of_the_cell's_95_O": {"mean_change_from_the_perfect_film_of_the_18_within_4_Å_eV": -0.02, "greatest_eV": {"here": 0.84, "at_the_same_sites_in_the_perfect_film": 0.99}, "number_over_+0.8_eV": {"here": 4, "at_the_same_sites_in_the_perfect_film": 5}}, "mean_seconds_for_one_hole_on_16_vCPUs,_with_the_last_two_starting_from_r²SCAN's_orbitals": {"the start in PBEsol": 270, "r²SCAN": 431, "LAK": 719, "HSE06": 2966}, "run_times": ["r²SCAN ground state, with core levels and field gradients, in VASP, 2 runs (168 to 169 atoms): 434 to 777 s each on 16 vCPUs (AMD EPYC).", "single points with a core hole in r²SCAN, then LAK, then HSE06, in VASP, 3 runs (169 atoms): 3,846 to 4,714 s each on 16 vCPUs (AMD EPYC, Intel Xeon).", "LAK ground state, with core levels and field gradients, in VASP (169 atoms): 574 s on 16 vCPUs (Intel Xeon).", "HSE06 ground state, with core levels and field gradients, in VASP (169 atoms): 3,950 s on 16 vCPUs (AMD EPYC)."]}